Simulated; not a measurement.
{"formula": "Fe6AlSn", "space_group": "P4/mmm", "property": "orbital make-up of the electronic states", "method": {"name": "r²SCAN, with Löwdin's projections of the states", "program": "our DFT code", "known_error": "In our tests on 61 crystals, our DFT code and VASP agreed within 0.05 eV on a centre and 1 point on a share nine times in ten, but another choice of orbitals often changes a share by 10 to 60% of itself, and typically moves a centre by 0.1 eV, or by 0.3 for an early metal's d and 0.7 for a metal's p."}, "notes": ["Our DFT code projects the states on free atoms' orbitals, made orthogonal by Löwdin's method, and our own script averages over energy, so counts and shares are approximate.", "A shell's centre is the mean energy of the middle 80% of its filled states, over all its element's atoms, and its marks are the means around their 10% and 90% points. Its count includes its share of the bonds, so a formally empty shell has one too.", "Energies are from the Fermi level, and states are counted down to −12 eV, or −17 for Al 3p, Sn 5s and Sn 5p. A shell may have gaps between its marks, so its centre is a mean and needn't be a level. Weight in a distant band can pull a mark far out, and the centre too.", "Densities of states are of both spins, and are converged to about 5%, except beside narrow peaks and in dips. Those at the Fermi level are averaged over about 0.1 eV, so beside a steep edge they take in its tail.", "The rest of the states lies in shells that aren't named, such as most elements' outer s, or in no orbital, as between the atoms. Most metals' empty p shells aren't projected on, so their neighbours' counts and shares take in part of that weight.", "These states are calculated without spin–orbit coupling, which would split Sn 5p.", "The remaining notes are on the crystal's structure and ground state.", "r²SCAN puts the magnetic metals Cr, Fe and Co too low in energy beside many of their compounds, so one that has been made can seem unstable, most of all where that element is among its competing phases. r²SCAN puts grey tin, the reference for Sn, about 0.1 eV per atom too far below white tin, the metal (against the real difference in Mehl et al., arXiv:2010.07168). So a metal's formation energy can be about 0.1 eV too high for each Sn atom, as our fit to measured intermetallics also finds, with a wide scatter. That changes its energy above the hull only where elemental Sn is a competing phase.", "r²SCAN can give a metal moments that are too large, or that the real one lacks, and can choose the wrong order."], "caution": "The crystal's structure or ground state is in some doubt; see the notes after the results.", "values": {"filled_shells": {"Fe 3d": {"electrons_per_atom": 6.8, "centre_eV": -2.68, "lower_mark_eV": -4.6, "upper_mark_eV": -0.9}, "Al 3p": {"electrons_per_atom": 2.8, "centre_eV": -3.73, "lower_mark_eV": -6.4, "upper_mark_eV": -1.1}, "Sn 5s": {"electrons_per_atom": 1.4, "centre_eV": -8.91, "lower_mark_eV": -10.7, "upper_mark_eV": -3.9}, "Sn 5p": {"electrons_per_atom": 3.3, "centre_eV": -4.27, "lower_mark_eV": -6.7, "upper_mark_eV": -1.3}}, "states_at_the_fermi_level_per_eV_per_atom": 0.5, "mean_states_per_eV_per_atom_in_ranges_from_the_fermi_level": {"−1.5 to 0 eV": 0.82, "−0.3 to 0 eV": 0.56, "0 to 0.3 eV": 0.63, "0 to 1.5 eV": 0.69}, "shares_at_the_fermi_level_percent": {"Fe 3d": 74, "Sn 5p": 6, "Al 3p": 6, "Sn 5s": 1, "the rest": 12}, "states_at_the_fermi_level_per_eV_per_atom_of_its_element": {"Fe 3d": 0.49, "Al 3p": 0.26, "Sn 5s": 0.053, "Sn 5p": 0.26}}, "structure": {"cell": {"a": 3.92, "c": 6.76}, "sites": [["Fe", "1a", 0, 0, 0], ["Fe", "1d", 0.5, 0.5, 0.5], ["Fe", "4i", 0, 0.5, 0.2638], ["Al", "1b", 0, 0, 0.5], ["Sn", "1c", 0.5, 0.5, 0]], "relaxed_in": "r²SCAN", "starting_structure": "a calculated one from the Open Quantum Materials Database"}, "ground_state": {"method": "r²SCAN", "program": "our DFT code", "energy_above_hull_meV_per_atom": 86, "magnetic_order": "ferromagnetic"}, "notes_on_the_results": {"notes": ["Within 1.5 eV of the Fermi level the density of states, per eV and atom and averaged over about 0.1 eV, is highest (1.26) at −1.05 eV. Within 1.5 eV of the Fermi level it is lowest (0.50) at +0.95 eV.", "The remaining notes are on the crystal's structure and ground state.", "The crystal's relaxation moved far from the starting structure."]}, "run_times": {"this_property": ["Our DFT code, r²SCAN single point with density of states (8 atoms, 486 k-points, 2,890-point k-mesh for the density of states, spin-polarised): 32 s on 16 vCPUs (AMD EPYC)."]}}